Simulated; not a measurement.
{"formula": "HfGeO4", "space_group": "I4_1/a", "property": "point defect", "of": {"defect": "Al on Ge's site"}, "method": {"name": "HSE06 supercell at one k-point, with the atoms relaxed from where r²SCAN left them after a search in PBEsol, and corrected for its size, with r²SCAN's changes of energy in a larger supercell of 192 atoms", "program": "VASP 6.6.1, with our DFT code for the band gap and the permittivities, and pydefect 0.10.1 for the correction", "known_error": "Only two deep acceptors' levels were checked, which were 0.06 and 0.13 eV deeper than measured; it binds localised holes less deeply than our study in r²SCAN, by up to 2 eV in the widest gaps; those tests had no larger supercell and no relaxation in the hybrid."}, "notes": ["Charges from +3 to −1 were calculated, in a supercell of 96 atoms whose images lie 9.7 Å apart. There, at one mean-value k-point, away from Γ, VASP relaxed 24 defect structures with PBEsol, and then, with r²SCAN, the best at each charge that the defect held. A relaxation stops, often at its first step in the second functional, once it is predicted to gain under 4 meV more in the first or 8 meV in the second, and that gain is counted. One that runs out of steps may have up to 50 meV left. The size correction (after Kumagai and Oba) uses a static permittivity of 13.9 to 17.3 by axis.", "This Al has no valence electron left to give once the defect's charge is −1, so at +3 the further holes are on the host's atoms. Only the nearest neighbours are listed, so longer bonds may be left out.", "The remaining notes are on the crystal's structure and ground state.", "The gap in r²SCAN is typically 20 to 30% too narrow, by our tests."], "caution": "Some of these results are doubtful; see the notes after them.", "values": {"host_band_gap_eV": 6.24, "stable_charges": [3, 2, 0, -1], "transition_levels": [{"charges": "+3/+2", "above_valence_band_eV": 0.25, "below_conduction_band_eV": 5.99}, {"charges": "+2/0", "above_valence_band_eV": 0.63, "below_conduction_band_eV": 5.61}, {"charges": "0/-1", "above_valence_band_eV": 0.82, "below_conduction_band_eV": 5.42}], "capture_of_a_carrier": {"charge_before": 0, "captures": "electron", "zero_phonon_line_eV": 5.42, "relaxation_energy_eV": 1.39, "mean_phonon_energy_meV": 55, "huang_rhys_factor": 25.1, "classical_barrier_to_nonradiative_capture_eV": 2.91, "emission_peak_if_radiative_eV": 4.03, "emission_width_at_300_K_eV": 0.74}}, "structure": {"origin_choice": 2, "cell": {"a": 4.854, "c": 10.52}, "sites": [["Hf", "4a", 0, 0.25, 0.125], ["Ge", "4b", 0, 0.25, 0.625], ["O", "16f", 0.1725, 0.0183, 0.2933]], "relaxed_in": "r²SCAN", "starting_structure": "a measured one from the Crystallography Open Database"}, "ground_state": {"method": "r²SCAN", "program": "our DFT code", "energy_above_hull_meV_per_atom": 0, "magnetic_order": "none"}, "notes_on_the_results": {"notes": ["VASP then relaxed the perfect cell and six of the defect's structures in HSE06, on the same lattice. The perfect cell's atoms hardly moved. The valence-band top is the perfect cell's highest level, moved by r²SCAN's step from its k-point to the true top. The gap of 6.24 eV is HSE06's by our DFT code on r²SCAN's structure, plus the 0.03 eV by which relaxing widened it at the cell's k-point. These values leave out spin–orbit coupling, which hardly changes the ground state's gap.", "With r²SCAN, VASP also relaxed the states that are stable or nearly so in a larger supercell, of 192 atoms whose images lie 13.7 Å apart, and corrected them likewise. That changed their energies by +0.22 eV at +3, 0.00 eV at 0 and +0.02 eV at −1. HSE06 wasn't run in that cell, and its energies at those charges are given the same changes.", "As the Fermi level rises through the gap, the defect's charge goes from +3 to +2, then 0, then −1. (+3/+2) lies 0.25 eV above the valence-band top and 5.99 eV below the conduction-band bottom. (+2/0) lies 0.63 eV above the valence-band top and 5.61 eV below the conduction-band bottom. It takes more than one electron at once (negative U), and there the charge +1 lies 0.11 eV higher. (0/−1) lies 0.82 eV above the valence-band top and 5.42 eV below the conduction-band bottom.", "Counting from the valence-band top, the study from r²SCAN's energies, in HSE06's gap of 6.21 eV on r²SCAN's structure, has (+3/0) unsettled at 0.24 eV; (0/−1) at 1.16 eV. That study's energy at a charge of 0 isn't plain r²SCAN's, whose self-interaction tends to spread a carrier. The trapped hole's energy is taken from its orbital, as calculated in the same structure without that carrier.", "At a charge of −1, it has 4 O at 1.79 Å, where Ge had 4 O at 1.77 Å. At a charge of 0, with one unpaired electron and 72% of the atoms' spin on one O, it has 4 O at 1.76 to 1.89 Å, where Ge had 4 O at 1.77 Å. At a charge of +2, with one unpaired electron and 56% of the atoms' spin on one O, it has 5 O at 1.74 to 2.05 Å, where Ge had 4 O at 1.77 Å, and lies 0.5 Å off the site, and one O atom has moved 1.1 Å off its site, and two O have formed a bond of 1.45 Å. At a charge of +3, it has 5 O at 1.73 to 2.02 Å, where Ge had 4 O at 1.77 Å (of which 1 O is now 2.19 Å away), and lies 0.8 Å off the site, and one O atom has moved 1.7 Å off its site, and two O have formed a bond of 1.41 Å.", "The defect's own relaxation in HSE06 gained 0.10 eV at +3, 0.32 eV at +2, 0.57 eV at +1, 0.01 eV at 0 and 0.01 eV at −1. With self-interaction taken out, the study in r²SCAN traps a hole 1.16 eV from the valence-band top, at a charge of 0. Methods can differ by half an eV or more on such a carrier, even on one structure.", "At a charge of 0 the defect can capture an electron from the conduction-band bottom, which frees 5.42 eV. The atoms then move, by 2.8 amu^½ Å in mass-weighted distance, and give 1.39 eV to phonons, so the emission peaks at 4.03 eV. Of that relaxation, 0.36 eV is the correction for the cell's size, mostly for the ions' polarisation beyond it. The motion and its forces are only those within the cell. By the forces that set off that motion, the phonons' mean energy is 55 meV, and so the Huang–Rhys factor is 25. That makes the band 0.65 eV wide at half its height in the cold, and 0.74 eV at 300 K. The two states' parabolas cross 2.9 eV up, which is the classical barrier to capture without light. Any error in HSE06's gap passes into these energies. Stiff modes rule the phonons' mean energy, so the Huang–Rhys factor is a lower bound. In our one test, HSE06 put the emission of C in GaN 0.6 eV too low.", "That near the valence-band top, and at so high a charge, (+3/+2) may not lie in the gap at all, given the error of the correction for the cell's size.", "The larger supercell lowers the level (+3/+2) by 0.22 eV, or 4% of the gap. That move may be false, since the charge +2 wasn't run there and got no change. HSE06 often makes so wide a gap too narrow, by a few tenths of an eV or, in the widest, by over 2 eV, so levels may lie further from one edge or both than is given, and one just inside the true gap may be missed."]}, "run_times": {"this_property": ["Our DFT code, r²SCAN single point (12 atoms, 75 k-points): 5 s on 4 vCPUs (Intel Xeon 6975P-C).", "Our DFT code, HSE06 single point with band energies (12 atoms, 4×4×4 k-mesh, bands at 2 k-points): 31 s on 16 vCPUs (AMD EPYC).", "Our DFT code, r²SCAN single point with band energies (12 atoms, 147 k-points, bands at 4 k-points): 5 s on 4 vCPUs (Intel Xeon 6975P-C).", "Our DFT code, r²SCAN DFPT Γ-point phonons, permittivity and Born charges with their ground state (12 atoms, 75 k-points, further k-points of its own for the field's response): 48 s on 4 vCPUs (Intel Xeon 6975P-C).", "pydefect, finite-size charge corrections, 39 runs: 1 to 5 s each on 4 vCPUs, summing to 1.9 min.", "Its runs, timed or not, include those on the perfect crystal, and the semilocal search for the defect's structures."]}}